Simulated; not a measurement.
{"formula": "BiMn2SnO6", "space_group": "P1", "property": "altermagnetism and spin splitting", "method": {"name": "r²SCAN+U (U = 1.7 eV on Mn)", "program": "dft", "known_error": "Its classing of a given order agreed with a second analysis for all 137 antiferromagnets in our tests, so it is as sure as the calculated order and structure."}, "notes": ["The values leave out spin–orbit coupling.", "The remaining notes are on the crystal's structure and ground state.", "In our tests on oxides, the gap in r²SCAN with a U missed measured ones by 0.5 eV on average, and was about as often too wide as too narrow.", "r²SCAN+U can choose the wrong magnetic order, or give one to a crystal that really has none."], "values": {"is_altermagnet": false, "largest_spin_moment_within_a_sphere_μB": 4.12}, "structure": {"cell": {"a": 5.32, "b": 5.429, "c": 5.789, "alpha": 62.41, "beta": 64.75, "gamma": 62.03}, "sites": [["Bi", "1a", 0, 0, 0], ["Mn", "1a", 0.2244, 0.1945, 0.365], ["Mn", "1a", 0.7335, 0.7233, 0.8119], ["Sn", "1a", 0.5241, 0.5103, 0.4439], ["O", "1a", 0.1409, 0.8136, 0.6074], ["O", "1a", 0.3429, 0.5351, 0.1721], ["O", "1a", 0.4327, 0.1198, 0.6206], ["O", "1a", 0.5811, 0.9032, 0.148], ["O", "1a", 0.7955, 0.4144, 0.6586], ["O", "1a", 0.9309, 0.3362, 0.1726]], "relaxed_in": "r²SCAN+U (U = 1.7 eV on Mn)", "starting_structure": "a calculated one from the Alexandria database"}, "ground_state": {"method": "r²SCAN+U", "program": "dft", "energy_above_hull_meV_per_atom": 84, "magnetic_order": "antiferromagnetic"}, "notes_on_the_results": {"notes": ["In the calculated order, spins are parallel out to 3.80 Å, and opposed in all of the Mn1–Mn2 pairs at 3.98 Å and in none at 4.11 Å. An element's sites are numbered as they come in the structure. The real crystal's pattern can be another.", "It isn't an altermagnet, since a translation takes one spin's atoms to the other's, which makes the two spins' bands the same at every k-point. None of the orders that were searched is one."]}}